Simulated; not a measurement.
{"material": "HfO2 with Fe on 6.25% of the cation sites and compensating vacancies on 1.56% of the O sites, stress-free", "series": ["HfO2 with 2 X on cation sites and 1 anion vacancy, in a cell of 32 formula units, stress-free: the element X changes", "Fluorite oxides with 2 Fe on cation sites and 1 anion vacancy, in a cell of 32 formula units, stress-free: the host changes", "HfO2 with 2n Fe on cation sites and n anion vacancies, in a cell of 32 formula units, stress-free: the number n changes"], "method": "Plane-wave PAW DFT in our DFT code, with static nuclei, in a neutral periodic cell of 32 formula units, Hf30Fe2O63. Structures were searched with the learned potential PET-MAD, which also proposed the steps, and relaxed on r²SCAN+rVV10's forces at the k-point (¼, ¼, ¼). Values in r²SCAN, PBEsol and LDA are each relaxed again in that functional, on its own lattice, and HSE06's are single points on the r²SCAN+rVV10 structures. Energies, gaps and charges are taken on four k-points that include Γ, after a search for lower electronic states, which also tries spin in the main method, and in the others if the gap is narrow. A gap is between the last filled and the first empty level there, a defect's included. The smooth cutoff is centred at 570 eV, or 510 eV in HSE06. The cell's edges are free and its angles held. The polar phase's long axis is a, its polar and spacer layers alternate along b, and its polar axis is c. Space groups are those of the pure oxides. The starting state was tested for a plateau by relaxing its atoms further, towards 0.001 eV/Å, and then its cell if they moved, and any fall of over 0.5 meV per formula unit was kept. The reversed states and any minimum on a route weren't tested so. The cations are in one fixed quasi-random arrangement. The moments of Fe start high and parallel, and there is no Hubbard U. The search for lower states seldom changes that order, though opposed moments can lie lower, and by unlike amounts in different structures. Coordinations are Hoppe's effective ones, with their weighted bond lengths. The dopants' and vacancies' sites aren't searched again in the reversed state, so it can differ in energy. Uniform reversal is a climbing elastic band on which the rows of anions along c are held in step, as is the ions' net shift along a and b. The atoms are otherwise free. A barrier is its top over the starting state. That top wasn't tested for a second unstable direction, so a lower way may lie beside it. The polarisation is half the charge that a reversal moves along c, by Berry phases. Those phases, and the images' and the reversed state's energies, are at (¼, ¼, ¼). The steepest slope is the field along c at which the band's own path would run downhill throughout. Nothing is relaxed in a field, so it only estimates the intrinsic coercive field. Real films switch by nuclei and moving walls, at lower fields. The free path holds no atoms, and its barrier depends on the cell's size. It was searched with PET-MAD, on which its way between the saddles rests. The other methods have only the saddle that is highest in the main one.", "known_errors": ["The checks against measurements give mean differences, for r²SCAN+rVV10 unless another method is named. Our marks were set beforehand. A value's is in brackets, and changes between compositions or stresses have to be within 50% of their size, with 80% going the right way.", "The polarisation by the tetragonal route, against spontaneous ones inferred from Y-doped HfO2 films: 12% off on 3 values (mark 20%). This met our marks.", "That polarisation, against √3 times the remanent one of (111) HfO2 films with Ce, Y or Zr: 2.1 times as large on 5 values (mark 20%); the changes are 46% off; 2 of 2 go the right way. This missed our marks. A remanent value counts only the part of a film that is polar and switches.", "The steepest slope of a uniform reversal's energy against its polarisation, on the route where it's least, against the coercive fields along c of (111) HfO2 films with Ce, Y or Zr: 7.7 times as large on 5 values (mark 50%). This missed our marks. Films switch by nuclei and moving walls.", "Barriers have no measured values. Other dopants weren't checked, nor the effects of vacancies or strain.", "VASP's r²SCAN+rVV10 differs by 4% on 22 barriers (of 74 meV per formula unit on average).", "In undoped crystals, on 24 barriers (of 106 meV per formula unit on average), the differences from the RPA are 5% for r²SCAN+rVV10, 7% for r²SCAN, 5% for PBEsol, 9% for LDA and 12% for HSE06.", "The free path is searched twice, the second time harder, and the lower sound one is kept. ", "Our DFT code warns that the Berry phases' mesh is coarse, but 2×2×4 k-points changed 15 polarisations by 0.3% at most.", "Another quasi-random arrangement of the dopants changed 48 uniform barriers by 11% on average, and 37 meV per formula unit at most."], "starting_state": {"r²SCAN+rVV10": {"a_b_c_A": [5.221, 5.01, 5.048], "volume_per_cation_site_A3": 33.01, "by_element": {"Fe": {"coordination": 5.4, "bond_A": 2.043, "bader_charge_e": 1.86}, "Hf": {"coordination": 6.7, "bond_A": 2.126, "bader_charge_e": 2.73}, "O": {"coordination": 3.4, "bond_A": 2.121, "bader_charge_e": -1.36}}, "mean_anion_shifts_from_fluorite_A": {"tetragonal_along_a": 0.345, "polar_along_c": 0.267, "antipolar_along_c": 0.275}, "moment_muB": 10.0}, "gap_eV": {"r²SCAN+rVV10": 1.91, "HSE06": 3.71}}, "uniform_reversal": {"by the tetragonal structure": {"motion": "The threefold oxygens go back through their fluorite sites, and the same layers end polar.", "barrier_meV_per_formula_unit": {"r²SCAN+rVV10": 61.1, "r²SCAN": 60.1, "PBEsol": 56.4, "LDA": 54.5, "HSE06": 56.5}, "polarisation_uC_per_cm2": {"r²SCAN+rVV10": 50.1, "r²SCAN": 47.8, "PBEsol": 50.4, "LDA": 53.2}, "steepest_slope_as_a_field_there_and_back_MV_per_cm": {"r²SCAN+rVV10": [16.1, 15.3], "r²SCAN": [16.0, 14.8], "PBEsol": [14.3], "LDA": [15.7]}, "reversed_state's_energy_meV_per_formula_unit": {"r²SCAN+rVV10": 5.7, "r²SCAN": 6.8, "PBEsol": 5.6, "LDA": 4.7}, "r²SCAN+rVV10": {"tetragonal_minimum": "a distorted one, in which only 57% of the Hf and Zr that could have eight bonds keep them", "anions'_mean_travel_against_the_cations_A": 0.54, "effective_charge_of_an_anion_over_that_travel_e": -1.94, "images": {"charge_switched_uC_per_cm2": [0.0, 6.1, 12.9, 20.7, 29.4, 40.8, 48.3, 57.9, 71.4, 79.4, 87.0, 93.9, 100.2], "energy_meV_per_formula_unit": [0.0, 9.8, 31.8, 52.0, 59.8, 51.1, 43.7, 51.6, 61.1, 55.3, 37.4, 16.1, 5.7], "largest_force_left_eV_per_A": 0.05}}, "top": {"r²SCAN+rVV10": {"a_b_c_A": [5.186, 5.042, 5.057], "volume_per_cation_site_A3": 33.05, "by_element": {"Fe": {"coordination": 4.6, "bond_A": 1.98, "bader_charge_e": 1.85}, "Hf": {"coordination": 6.4, "bond_A": 2.124, "bader_charge_e": 2.73}, "O": {"coordination": 3.2, "bond_A": 2.115, "bader_charge_e": -1.36}}, "mean_anion_shifts_from_fluorite_A": {"tetragonal_along_a": 0.294, "polar_along_c": -0.114, "antipolar_along_c": -0.079}, "moment_muB": 10.0}, "gap_eV": {"r²SCAN+rVV10": 1.99, "HSE06": 3.85}}}, "with the layers changing roles": {"motion": "The spacer layers turn polar as the polar ones turn into spacers. Halfway is the Pbcn structure, or the tetragonal one where the antipolar shift vanishes.", "barrier_meV_per_formula_unit": {"r²SCAN+rVV10": 84.8, "r²SCAN": 58.7, "PBEsol": 81.7, "HSE06": 45.3}, "HSE06_along_the_band": {"about": "The r²SCAN+rVV10 top is image 8, where the start is 0. HSE06 was run on each inner image whose r²SCAN+rVV10 energy over the start is positive and exceeds 80% of HSE06's at that top, and its highest counts as its top. Its own path wasn't relaxed.", "energy_by_image_meV_per_formula_unit": {"2": 25.6, "3": 39.4, "4": 35.6, "5": 16.2, "6": 1.9, "7": 19.9, "8": 41.9, "9": 45.3, "10": 32.9}}, "another_way": "In r²SCAN+rVV10 this band keeps an antipolar shift halfway, as the Pbcn structure does. A second band to the same state, begun by the tetragonal structure, has a barrier of 66.2 meV per formula unit. So this route's other values aren't for the lowest way to that state.", "polarisation_uC_per_cm2": {"r²SCAN+rVV10": 50.3, "r²SCAN": 47.6, "PBEsol": 50.4, "LDA": 52.8}, "steepest_slope_as_a_field_there_and_back_MV_per_cm": {"r²SCAN+rVV10": [15.6, 13.5], "r²SCAN": [18.5, 13.1], "PBEsol": [14.8, 12.8]}, "reversed_state's_energy_meV_per_formula_unit": {"r²SCAN+rVV10": 12.0, "r²SCAN": 12.4, "PBEsol": 12.7, "LDA": 13.4}, "no_field": "In LDA the band takes another way, or is too irregular for one.", "antipolar_shift_near_halfway_A": {"r²SCAN+rVV10": 0.39, "r²SCAN": 0.4, "PBEsol": 0.39, "LDA": 0.02}, "r²SCAN+rVV10": {"anions'_mean_travel_against_the_cations_A": 0.542, "effective_charge_of_an_anion_over_that_travel_e": -1.94, "images": {"charge_switched_uC_per_cm2": [0.0, 9.6, 20.2, 30.1, 38.5, 46.2, 50.5, 54.0, 61.6, 70.1, 80.3, 91.4, 100.5], "energy_meV_per_formula_unit": [0.0, 13.2, 45.7, 72.1, 80.6, 73.8, 68.3, 76.1, 84.8, 76.5, 51.9, 23.4, 12.0], "largest_force_left_eV_per_A": 0.08}}, "top": {"r²SCAN+rVV10": {"a_b_c_A": [5.489, 4.988, 5.116], "volume_per_cation_site_A3": 35.02, "by_element": {"Fe": {"coordination": 5.2, "bond_A": 1.996, "bader_charge_e": 1.87}, "Hf": {"coordination": 5.7, "bond_A": 2.081, "bader_charge_e": 2.73}, "O": {"coordination": 2.9, "bond_A": 2.077, "bader_charge_e": -1.36}}, "mean_anion_shifts_from_fluorite_A": {"tetragonal_along_a": 0.475, "polar_along_c": -0.074, "antipolar_along_c": 0.309}, "moment_muB": 10.0}, "gap_eV": {"r²SCAN+rVV10": 2.04, "HSE06": 4.02}}}, "across the cation planes": {"motion": "The threefold oxygens go on through a plane of cations, by the Pbcm structure. That moves charge the opposite way to the other two routes.", "barrier_meV_per_formula_unit": {"r²SCAN+rVV10": 151.2, "r²SCAN": 163.0, "PBEsol": 150.6, "LDA": 147.1, "HSE06": 178.5}, "polarisation_uC_per_cm2": {"r²SCAN+rVV10": 68.6, "r²SCAN": 70.4, "PBEsol": 68.4, "LDA": 67.6}, "steepest_slope_as_a_field_there_and_back_MV_per_cm": {"r²SCAN+rVV10": [16.0, 15.8], "r²SCAN": [16.7, 16.5], "PBEsol": [16.1, 15.9], "LDA": [16.4, 16.1]}, "reversed_state's_energy_meV_per_formula_unit": {"r²SCAN+rVV10": 2.8, "r²SCAN": 3.1, "PBEsol": 3.3, "LDA": 3.2}, "r²SCAN+rVV10": {"anions'_mean_travel_against_the_cations_A": 0.706, "effective_charge_of_an_anion_over_that_travel_e": -2.03, "images": {"charge_switched_uC_per_cm2": [0.0, 8.1, 18.9, 33.0, 50.3, 69.6, 87.8, 104.4, 118.2, 129.2, 137.2], "energy_meV_per_formula_unit": [0.0, 9.0, 39.1, 84.9, 130.3, 151.2, 131.6, 86.8, 42.0, 12.3, 2.8], "largest_force_left_eV_per_A": 0.04}}, "top": {"r²SCAN+rVV10": {"a_b_c_A": [5.237, 4.969, 4.969], "volume_per_cation_site_A3": 32.33, "by_element": {"Fe": {"coordination": 5.1, "bond_A": 2.0, "bader_charge_e": 1.84}, "Hf": {"coordination": 6.2, "bond_A": 2.112, "bader_charge_e": 2.72}, "O": {"coordination": 3.1, "bond_A": 2.093, "bader_charge_e": -1.35}}, "mean_anion_shifts_from_fluorite_A": {"tetragonal_along_a": 0.348, "polar_along_c": 0.616, "antipolar_along_c": 0.615}, "moment_muB": 10.0}, "gap_eV": {"r²SCAN+rVV10": 1.77, "HSE06": 3.68}}}}, "easiest_uniform_route": {"r²SCAN+rVV10": "by the tetragonal structure", "r²SCAN": "with the layers changing roles or by the tetragonal structure (within 2 meV)", "PBEsol": "by the tetragonal structure", "HSE06": "with the layers changing roles", "note": "r²SCAN+rVV10 counts the second band with the layers changing roles. The other methods have only the first bands."}, "lowest_free_path_found": {"search": "PET-MAD relaxed 14 paths, towards 3 reversed states. The one that was kept, by its r²SCAN+rVV10 top, began as the route across the cation planes, taken by single rows of oxygen. It has 8 high summits in PET-MAD, of which r²SCAN+rVV10 refined 2. No path began from the second, lower band with the layers changing roles, which might have led to a lower one.", "barrier_meV_per_formula_unit": {"r²SCAN+rVV10": 45.5, "r²SCAN": 50.8, "PBEsol": 43.7, "LDA": 41.1}, "PET-MAD": {"deepest_well_on_the_way_under_both_polar_states_meV_per_formula_unit": 4}, "r²SCAN+rVV10": {"barrier_eV_per_cell": 1.46, "barrier_over_the_lowest_uniform_one": 0.74, "rows_of_oxygen_at_the_top": {"under a fifth of the way": 6, "on their way": 2, "over four fifths of the way": 0}}, "top": {"r²SCAN+rVV10": {"a_b_c_A": [5.203, 4.982, 5.046], "volume_per_cation_site_A3": 32.7, "by_element": {"Fe": {"coordination": 5.4, "bond_A": 2.036, "bader_charge_e": 1.85}, "Hf": {"coordination": 6.7, "bond_A": 2.128, "bader_charge_e": 2.72}, "O": {"coordination": 3.4, "bond_A": 2.119, "bader_charge_e": -1.35}}, "mean_anion_shifts_from_fluorite_A": {"tetragonal_along_a": 0.346, "polar_along_c": 0.412, "antipolar_along_c": 0.416}, "moment_muB": 10.0}, "gap_eV": {"r²SCAN+rVV10": 2.0, "HSE06": 3.73}}}, "changes": {"from": "HfO2, stress-free", "the barrier to uniform reversal by the tetragonal structure, in meV per formula unit": {"r²SCAN+rVV10": -24.5, "r²SCAN": -24.5, "PBEsol": -23.4, "LDA": -24.4, "HSE06": -23.7, "methods_agree_on_the_sign": "yes"}, "the barrier to uniform reversal with the layers changing roles, in meV per formula unit": {"r²SCAN+rVV10": -8.0, "r²SCAN": -6.8, "PBEsol": -8.6, "HSE06": -6.7, "methods_agree_on_the_sign": "yes among these, but there is no value in LDA"}, "the barrier to uniform reversal across the cation planes, in meV per formula unit": {"r²SCAN+rVV10": -16.5, "r²SCAN": -19.0, "PBEsol": -19.9, "LDA": -19.1, "HSE06": -21.6, "methods_agree_on_the_sign": "yes"}, "the barrier on the lowest free path found, in meV per formula unit": {"methods_agree_on_the_sign": "yes"}, "the polarisation that reverses by the tetragonal structure, in μC/cm²": {"r²SCAN+rVV10": -3.8, "r²SCAN": -4.4, "PBEsol": -4.0, "LDA": -3.7, "methods_agree_on_the_sign": "yes"}, "the polarisation that reverses across the cation planes, in μC/cm²": {"r²SCAN+rVV10": 0.4, "r²SCAN": 1.1, "PBEsol": 0.7, "LDA": 0.2, "methods_agree_on_the_sign": "too close to tell"}}, "r²SCAN+rVV10_structure_at_the_top_by_the_tetragonal_structure": {"cell_A": [[10.372, 0.0, 0.0], [0.0, 10.083, 0.0], [0.0, 0.0, 10.113]], "fractional_positions": {"Fe": "0.0010 0.0006 0.0344; 0.2424 0.5228 0.2982", "Hf": "0.0032 0.0042 0.5256; 0.0072 0.2483 0.2645; 0.0059 0.2501 0.7690; 0.9902 0.5039 0.0309; 0.9858 0.5065 0.5291; 0.9999 0.7524 0.2739; 0.0057 0.7542 0.7889; 0.2551 0.0004 0.2733; 0.2550 0.9915 0.7647; 0.2291 0.2293 0.0066; 0.2446 0.2546 0.5153; 0.2624 0.5080 0.7825; 0.2418 0.7370 0.0333; 0.2372 0.7393 0.5293; 0.4903 0.0075 0.0192; 0.4937 0.0001 0.5167; 0.5057 0.2449 0.2824; 0.4930 0.2505 0.7716; 0.5137 0.5121 0.0162; 0.4976 0.5006 0.5251; 0.5076 0.7403 0.2717; 0.5109 0.7519 0.7684; 0.7563 0.0039 0.2750; 0.7582 0.0123 0.7743; 0.7404 0.2434 0.0247; 0.7496 0.2446 0.5250; 0.7546 0.5014 0.2790; 0.7593 0.5085 0.7769; 0.7463 0.7606 0.0256; 0.7508 0.7578 0.5285", "O": "0.1423 0.1118 0.1495; 0.1048 0.1227 0.3971; 0.1503 0.1183 0.6464; 0.0968 0.1109 0.9014; 0.0951 0.3525 0.1048; 0.1675 0.3613 0.3522; 0.0842 0.3520 0.6030; 0.1646 0.3487 0.8521; 0.1450 0.6110 0.1615; 0.0999 0.6231 0.4081; 0.1446 0.6110 0.6563; 0.1112 0.6116 0.9090; 0.0877 0.8535 0.1224; 0.1584 0.8643 0.3800; 0.0940 0.8625 0.6346; 0.1731 0.8454 0.8711; 0.3903 0.1607 0.1321; 0.3551 0.1306 0.3886; 0.3997 0.1365 0.6344; 0.3475 0.1278 0.8820; 0.4056 0.3822 0.3874; 0.3423 0.3854 0.6405; 0.3997 0.3804 0.9114; 0.3942 0.6178 0.1477; 0.3539 0.6370 0.4006; 0.3962 0.6327 0.6488; 0.3663 0.6373 0.8993; 0.3347 0.8982 0.1134; 0.4149 0.8930 0.3613; 0.3424 0.8880 0.6138; 0.4201 0.8988 0.8621; 0.6406 0.1160 0.1466; 0.6094 0.1161 0.3964; 0.6459 0.1246 0.6469; 0.5975 0.1338 0.8975; 0.5774 0.3741 0.1487; 0.6558 0.3654 0.3961; 0.5923 0.3770 0.6531; 0.6589 0.3882 0.9064; 0.6515 0.6224 0.1442; 0.6017 0.6124 0.3923; 0.6496 0.6251 0.6442; 0.6137 0.6331 0.8927; 0.5843 0.8633 0.1259; 0.6588 0.8610 0.3803; 0.5962 0.8708 0.6295; 0.6625 0.8794 0.8862; 0.8927 0.1232 0.1344; 0.8562 0.1377 0.3863; 0.8985 0.1324 0.6361; 0.8440 0.1604 0.8762; 0.8402 0.3784 0.1337; 0.9125 0.3902 0.3761; 0.8385 0.3885 0.6314; 0.9188 0.4036 0.8704; 0.8964 0.6205 0.1621; 0.8488 0.6295 0.4075; 0.8979 0.6347 0.6591; 0.8596 0.6416 0.9074; 0.8439 0.8687 0.1573; 0.9060 0.8834 0.3983; 0.8483 0.8856 0.6476; 0.9134 0.8989 0.8975"}}, "notes_on_the_results": {"doubts": ["In LDA the band with the layers changing roles settled on another way than in r²SCAN+rVV10, so its top (60.0 meV per formula unit) isn't counted as this route's barrier."]}, "run_times": ["tighter r²SCAN+rVV10 relaxations of the phases in our DFT code, 15 runs (95 atoms): 96 to 468 s each on 8 vCPUs (AMD EPYC, Intel Xeon).", "one route's r²SCAN+rVV10 relaxations and elastic bands in our DFT code, with starts and steps from PET-MAD, 5 runs (95 atoms): 2,051 to 4,430 s each on 8 vCPUs (AMD EPYC, Intel Xeon).", "a search for paths with PET-MAD, and its r²SCAN+rVV10 saddles in our DFT code, 2 runs (95 atoms): 1,782 to 5,275 s each on 16 vCPUs (AMD EPYC, Intel Xeon).", "r²SCAN+rVV10 single points in our DFT code, with a search for lower electronic states and Bader charges (95 atoms): 1,363 s on 16 vCPUs (AMD EPYC).", "the phases, bands and saddle relaxed again in r²SCAN, in our DFT code, with steps from PET-MAD (95 atoms): 4,371 s on 8 vCPUs (AMD EPYC).", "tighter r²SCAN relaxations of the phases in our DFT code (95 atoms): 1,675 s on 8 vCPUs (Intel Xeon).", "r²SCAN single points in our DFT code, with a search for lower electronic states (95 atoms): 3,897 s on 16 vCPUs (AMD EPYC 9755).", "the phases, bands and saddle relaxed again in PBEsol, in our DFT code, with steps from PET-MAD (95 atoms): 6,361 s on 8 vCPUs (Intel Xeon).", "tighter PBEsol relaxations of the phases in our DFT code (95 atoms): 626 s on 8 vCPUs (Intel Xeon).", "PBEsol single points in our DFT code, with a search for lower electronic states (95 atoms): 1,255 s on 16 vCPUs (Intel Xeon).", "the phases, bands and saddle relaxed again in LDA, in our DFT code, with steps from PET-MAD (95 atoms): 5,012 s on 8 vCPUs (AMD EPYC).", "tighter LDA relaxations of the phases in our DFT code (95 atoms): 381 s on 8 vCPUs (AMD EPYC).", "LDA single points in our DFT code, with a search for lower electronic states (95 atoms): 790 s on 16 vCPUs (AMD EPYC).", "HSE06 single points in our DFT code, with a search for lower electronic states (95 atoms): 223 s on one H200.", "r²SCAN+rVV10 single points in our DFT code, with a search for lower electronic states and Berry phases (95 atoms): 5,845 s on 16 vCPUs (AMD EPYC).", "r²SCAN single points in our DFT code, with a search for lower electronic states and Berry phases (95 atoms): 8,743 s on 16 vCPUs (Intel Xeon).", "PBEsol single points in our DFT code, with a search for lower electronic states and Berry phases (95 atoms): 2,878 s on 16 vCPUs (Intel Xeon 6975P-C).", "LDA single points in our DFT code, with a search for lower electronic states and Berry phases (95 atoms): 2,240 s on 16 vCPUs (Intel Xeon 6975P-C).", "r²SCAN+rVV10 single points in our DFT code, with a search for lower electronic states, 3 runs (95 atoms): 405 to 975 s each on 16 vCPUs (AMD EPYC).", "HSE06 single points in our DFT code, with a search for lower electronic states (95 atoms): 248 s on one H100."]}